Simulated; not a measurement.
{"formula": "ZnF2", "space_group": "P4_2/mnm", "property": "the electronic and static permittivities, Born charges and optical vibrations at Γ", "method": {"name": "the dielectric response, starting from the crystal as relaxed in PBE+D3", "program": "our DFT code", "run_in": "PBE+D3", "as_run": ["Our DFT code calculated the response to a field and the vibrations at Γ by perturbation theory in PBE+D3, for the relaxed crystal."], "by_quantity": ["birefringence: PBE+D3, of the electrons alone, at long wavelengths; in size", "refractive index: PBE+D3, of the electrons alone, at long wavelengths"], "in_general": "Perturbation theory gives the electronic permittivity and, except in most magnets, the Born charges. Where it can't take the ground state's functional, another stands in. Harmonic vibrations give the ions' part. Against measurements, r²SCAN's electronic permittivity was typically 5% off (HSE06's 2%), at worst 31% high or 66% low, and the top frequency 3%. Across 120 crystals, r²SCAN's static permittivity was typically 4% off below 20, and 21% above. Our DFT code gives the electrons' response and force constants. A repeat uses VASP. Our own scripts take slopes where runs give only forces or Berry phases, impose symmetry and sum rules, find the modes, and apply Gonze and Lee's formulas."}, "notes": ["Our DFT code calculated the response to a field and the vibrations at Γ by perturbation theory in PBE+D3, for the relaxed crystal."], "structure": {"cell": {"a": 4.759, "c": 3.17}, "sites": [["Zn", "2a", 0, 0, 0], ["F", "4f", 0.3037, 0.3037, 0]], "relaxed_in": "PBE+D3", "starting_structure": "a measured one from the Crystallography Open Database"}, "values": {"electronic_permittivity": 2.57, "static_permittivity": 8.3, "refractive_index": 1.603, "birefringence": 0.035, "lowest_optical_vibration_at_Γ_in_cm⁻¹": 57, "highest_vibration_at_Γ_without_the_longitudinal_shift_in_cm⁻¹": 496, "highest_vibration_at_Γ_with_the_longitudinal_shift_in_cm⁻¹": 496}, "notes_on_the_results": {"notes": ["Electronic permittivity ε∞, with the ions held: 2.53 in the plane of a and b and 2.64 along c, with a mean of 2.57. Well below the gap and above the vibrations, the mean gives a refractive index of 1.603, and the birefringence is 0.035, with the higher index for a field along c.", "Born charges in e, as means over directions: Zn +2.32, F −1.16 (principal values −1.55, −1.22 and −0.70).", "Static permittivity, with the ions free and the cell held: 9.02 in the plane of a and b and 7.00 along c, with a mean of 8.35. Of the 5.78 that the ions add to the mean, 3.29 comes from the vibration at 158 cm⁻¹ (kinetic energy 73% F and 27% Zn), 1.45 from that at 280 cm⁻¹ (63% F and 37% Zn) and 0.93 from that at 364 cm⁻¹ (89% F and 11% Zn). The polar vibrations' mean frequency, weighted by what each adds and taken over inverse squares, is 190 cm⁻¹.", "Optical vibrations at Γ, without the longitudinal shift, in cm⁻¹: 57, 114, 158* (×2), 231 (×2), 235* (×2), 240, 280*, 321, 342, 364* (×2), 496. Those marked * are infrared-active. The lowest one's kinetic energy is 100% F, and the highest one's 100% F. With the field that a long polar wave brings, the polar vibrations reach 480 cm⁻¹ at most, so the highest frequency is still the 496 of one that isn't polar."]}, "run_times": {"this_calculation": ["Our DFT code, PBE+D3 DFPT Γ-point phonons, permittivity and Born charges with their ground state (6 atoms, 175 k-points, 288-point k-mesh for the field's response in a reduced basis): 38 s on 4 vCPUs (Intel Xeon)."]}}